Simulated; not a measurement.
{"formula": "Na4Sc3CrSe8", "space_group": "R-3m", "property": "magnetocrystalline anisotropy and orbital moments", "method": {"name": "r²SCAN with spin–orbit coupling, in the projected form, by second variation", "program": "dft", "known_error": "On insulators with first-row d³ or high-spin d⁵ ions in our tests, it missed the measured anisotropy by up to 0.35 meV per magnetic atom. On eight of those in the DFT code, second variation missed by up to 0.13 meV, which was half of that crystal's measured value, and gave the wrong sign for one with a tiny anisotropy. r²SCAN has no unique form for spins that can tilt. On 60 random magnets with small cells, in the DFT code but with older PAW data and coarser k-meshes, the spin–orbit part in its multicollinear form, which we trust less, differed from the projected form's by a median of 21%, and had the other sign for 6. In the projected form, second variation came within 10% of self-consistent runs for 56 of the 58 of those that had both."}, "notes": ["These values belong to the calculated collinear order, which may well not be the real one, and another order would have others.", "The anisotropy is for 0 K, and includes the dipolar energy. We haven't tested the orbital moments against measurements.", "An element's sites are numbered as they come in the structure.", "The remaining notes are on the crystal's structure and ground state.", "r²SCAN can choose the wrong magnetic order, or give one to a crystal that really has none."], "caution": "The crystal's structure or ground state is in some doubt; see the notes after the results.", "structure": {"cell": {"a": 7.767, "c": 20.613}, "sites": [["Na", "3a", 0, 0, 0], ["Na", "9e", 0.5, 0, 0], ["Sc", "9d", 0.5, 0, 0.5], ["Cr", "3b", 0, 0, 0.5], ["Se", "6c", 0, 0, 0.2402], ["Se", "18h", 0.161, 0.839, 0.5715]], "relaxed_in": "r²SCAN", "starting_structure": "a calculated one from the Alexandria database"}, "values": {"anisotropy_constant_MJ_per_m3": 0.003, "anisotropy_energy_meV_per_magnetic_atom": 0.0068, "easy_axis": "[0.50 1 −0.79]", "hard_axis": "[0.50 1 0.13]", "direction_is_clear_of_the_known_error": false, "orbital_moments_μB": {"spins along [0.50 1 −0.79]": {"Cr": 0.004, "Se2": 0.002}, "spins along a": {"Cr": 0.002, "Se2": 0.002}}}, "ground_state": {"method": "r²SCAN", "program": "dft", "energy_above_hull_meV_per_atom": 17, "magnetic_order": "antiferromagnetic"}, "notes_on_the_results": {"notes": ["In the calculated order, spins are opposed in 2/3 of the Cr–Cr pairs at 7.77 Å and in 2/3 at 8.20 Å. The real crystal's pattern can be another.", "Spin–orbit coupling is added to the collinear state by second variation. In r²SCAN the spin moments within atomic spheres are Cr ±2.97 μB. Without spin–orbit coupling, and on a rough k-mesh, the gap is about 1.2 eV.", "The easiest direction comes out as [0.50 1 −0.79]. Spins along a cost 0.0068 meV per magnetic atom more, and along [0.50 1 0.13], the hardest, 0.0245. The barrier between the first two is K = 0.0030 MJ/m³, to within about 0.0001 from the k-points and their smearing. K is less than semilocal functionals usually miss by in an insulator, so which direction is easier isn't settled. The order has less symmetry than the crystal, and this is for the domain whose spins are reversed by the shortest step along [110] and kept by that along a.", "In meV per magnetic atom, the energy along a less that along [0.50 1 −0.79] is made of +0.0072 from spin–orbit coupling in second variation and −0.0004 from the dipolar fields between the atoms (without a sample's shape). Half the change in each element's spin–orbit energy is Na −0.0001, Sc −0.0005, Cr −0.0013, Se +0.0093. That splits what two elements cause together equally between them, and would add up to the first part if second order were exact.", "Orbital moments are means over a site's atoms, projected on orthogonalised (Löwdin) atomic orbitals, in second variation, and positive where parallel to the atom's spin.", "The dipolar part is summed over the spin density of the run without spin–orbit coupling. It leaves out each atom's field on itself, taking an atom to be all the points that lie nearest to it. With touching spheres as the atoms, it would be +0.0000 meV per magnetic atom, in place of −0.0004.", "In its projected form, r²SCAN sees the spin density only along the direction that is being tested, so a tilt of the spins away from that direction has no exchange field.", "The finest k-mesh has 144 points, with a smearing of 0.05 eV. The directions are compared by their free energies at that smearing. The PAW data and the cutoff, of 528 eV, are the defaults of the DFT code.", "The remaining notes are on the crystal's structure and ground state.", "Without a U, the gap in r²SCAN of a compound with moments on an open d shell can be several times too narrow."]}, "run_times": {"this_property": ["r²SCAN single point (32 atoms, 18 k-points, spin-polarised): 34 s on 16 vCPUs (Intel Xeon).", "NumPy and SciPy, dipolar sum over the spin density: 25 s on 16 vCPUs (Intel Xeon).", "r²SCAN single point with force-theorem magnetic anisotropy, continued from the converged state, 2 runs (32 atoms, 18 k-points, spin-polarised): 2.1 min and 5.7 min (144-point k-mesh for the non-self-consistent bands) on 16 vCPUs (Intel Xeon).", "Together these used 2.3 vCPU-hours."]}}